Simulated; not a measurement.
{"formula": "Li8Ta2O9", "space_group": "P-1", "property": "spin–orbit splittings at the band edges", "method": {"name": "r²SCAN with spin–orbit coupling", "program": "dft", "known_error": "In our tests on 11 semiconductors with no atom heavier than tellurium, r²SCAN's split-off energies were typically 5% under the measured ones (in Carrier and Wei, arXiv:cond-mat/0403409), while its gaps are usually too narrow, and its spin splittings have had only one test against measurement (Sakano et al., arXiv:1205.3005)."}, "notes": ["The bands, and so the gap, were made self-consistent with spin–orbit coupling, with no atom moved.", "The crystal has an inversion, which with time reversal keeps every level twofold, so no band's spins are split.", "Coordinates of k are in the reciprocal axes of the conventional cell.", "The remaining notes are on the crystal's structure and ground state.", "In a wide-gap oxide of Ti, V, Nb, Ta, Mo or W, the gap in r²SCAN is typically 0 to 15% below the measured edge of absorption, by our tests."], "structure": {"cell": {"a": 5.846, "b": 8.753, "c": 15.172, "alpha": 87.21, "beta": 79.21, "gamma": 70.63}, "sites": [["Li", "2i", 0.0259, 0.1259, 0.0415], ["Li", "2i", 0.0695, 0.6217, 0.4637], ["Li", "2i", 0.0909, 0.878, 0.7354], ["Li", "2i", 0.0976, 0.4095, 0.1404], ["Li", "2i", 0.1726, 0.6242, 0.237], ["Li", "2i", 0.1753, 0.8704, 0.5369], ["Li", "2i", 0.2061, 0.3729, 0.9603], ["Li", "2i", 0.242, 0.9095, 0.3479], ["Li", "2i", 0.287, 0.6269, 0.0493], ["Li", "2i", 0.2897, 0.3757, 0.764], ["Li", "2i", 0.3292, 0.1295, 0.4459], ["Li", "2i", 0.3716, 0.8388, 0.1587], ["Li", "2i", 0.4188, 0.379, 0.5219], ["Li", "2i", 0.4405, 0.877, 0.9794], ["Li", "2i", 0.4481, 0.1237, 0.2623], ["Li", "2i", 0.4727, 0.6602, 0.6468], ["Ta", "2i", 0.0077, 0.375, 0.3487], ["Ta", "2i", 0.1403, 0.1231, 0.8558], ["Ta", "2i", 0.2427, 0.129, 0.6391], ["Ta", "2i", 0.391, 0.6254, 0.8543], ["O", "2i", 0.0223, 0.355, 0.857], ["O", "2i", 0.0361, 0.1384, 0.5549], ["O", "2i", 0.0408, 0.874, 0.2524], ["O", "2i", 0.1021, 0.3766, 0.6591], ["O", "2i", 0.1005, 0.6351, 0.9401], ["O", "2i", 0.1304, 0.1434, 0.3433], ["O", "2i", 0.1459, 0.8889, 0.0632], ["O", "2i", 0.194, 0.6238, 0.7496], ["O", "2i", 0.205, 0.3852, 0.4359], ["O", "2i", 0.2641, 0.8733, 0.8414], ["O", "2i", 0.277, 0.6128, 0.5605], ["O", "2i", 0.3088, 0.3724, 0.247], ["O", "2i", 0.3413, 0.1117, 0.9426], ["O", "2i", 0.3591, 0.8968, 0.6425], ["O", "2i", 0.4217, 0.1255, 0.7501], ["O", "2i", 0.4231, 0.3627, 0.0569], ["O", "2i", 0.4753, 0.8556, 0.441], ["O", "2i", 0.4886, 0.6056, 0.1559]], "relaxed_in": "r²SCAN", "starting_structure": "a guess, made by putting other elements into another crystal's structure, and relaxing or resizing it with learned potentials"}, "values": {"r²SCAN_gap_without_the_coupling_eV": 4.51, "r²SCAN_gap_with_the_coupling_eV": 4.48, "valence_top_at": "near k = (0.12, 0.08, 0.42)", "conduction_bottom_at": "Γ", "valence_spin_splitting_meV": 0, "valence_spin_splitting_coefficient_α_eV_Å": 0, "conduction_spin_splitting_meV": 0, "conduction_spin_splitting_coefficient_α_eV_Å": 0}, "ground_state": {"method": "r²SCAN", "program": "dft", "energy_above_hull_meV_per_atom": 0, "magnetic_order": "none"}, "notes_on_the_results": {"notes": ["Without the coupling, neither edge is a threefold level that lies clear of the other bands, so no split-off energy is given."]}, "run_times": {"this_property": ["r²SCAN+SOC single point with band energies (76 atoms, 16 k-points, with a search for the band edges over many further k-points): 94 s on 16 vCPUs (AMD EPYC)."]}}